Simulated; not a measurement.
{"formula": "BaCl2", "space_group": "Fm-3m", "property": "Seebeck coefficient against doping and temperature", "of": {"carriers": "holes"}, "method": {"name": "Boltzmann equation at a constant relaxation time, on r²SCAN's bands with spin–orbit coupling and without rVV10", "program": "The DFT code and BoltzTraP2 26.3.1", "known_error": "In our only tests with gaps over 1 eV in r²SCAN, on three oxides and TiCoSb, whose gaps reach 2.2 eV, it fell short of all 14 measured coefficients, typically by a third."}, "notes": ["BoltzTraP2 interpolated the bands from 117 k-points that symmetry leaves distinct, and misses further points near the edges by about 2 meV.", "Each mass is that of one parabolic band with as many holes and the same conductivity or Seebeck coefficient.", "While one sign of carrier conducts, the coefficient depends on how the relaxation time changes with energy, and not on its length. The second set of values has scattering in proportion to the density of states, which in doped crystals missed measurements by more, nearly always falling short, and sometimes had the wrong sign.", "Doping only moves the Fermi level in the static crystal's bands, which is crude at 10²¹ per cm³. Phonon drag and polarons are left out, and whether the crystal can be so doped or so heated isn't calculated.", "The remaining notes are on the crystal's structure and ground state.", "A real form can lie above another if it is made at high pressure or temperature. DFT can also misrank two forms, as r²SCAN puts rutile above anatase, and hcp Co above bcc.", "The gap of a halide in r²SCAN+rVV10 is typically 25 to 35% too narrow, by our tests."], "caution": "Some of these results are doubtful; see the notes after them.", "values": {"net_doping_per_cm3": [1e+18, 1e+19, 1e+20, 1e+21], "seebeck_coefficient_microvolt_per_K": {"300 K": [727, 530, 336, 172], "600 K": [842, 643, 446, 254], "900 K": [891, 693, 495, 299]}, "seebeck_coefficient_with_scattering_by_density_of_states_microvolt_per_K": {"300 K": [633, 436, 241, 72], "600 K": [753, 555, 358, 173], "900 K": [831, 633, 435, 245]}, "conductivity_over_relaxation_time_1e18_per_ohm_m_s": {"300 K": [0.019, 0.19, 1.9, 17], "600 K": [0.013, 0.13, 1.3, 12], "900 K": [0.01, 0.1, 1.0, 10]}, "fermi_level_below_the_valence_band_top_eV": {"300 K": [-0.15, -0.09, -0.03, 0.05], "600 K": [-0.38, -0.26, -0.14, -0.01], "900 K": [-0.62, -0.45, -0.27, -0.08]}, "conductivity_mass_in_electron_masses": {"300 K": [1.5, 1.5, 1.5, 1.7], "600 K": [2.1, 2.1, 2.1, 2.3], "900 K": [2.7, 2.7, 2.7, 2.8]}, "seebeck_mass_in_electron_masses": {"300 K": [6.1, 6.1, 6.3, 7.5], "600 K": [7.4, 7.4, 7.4, 7.6], "900 K": [7.2, 7.2, 7.2, 7.2]}, "highest_power_factor_over_relaxation_time_1e10_W_per_m_K2_s": {"300 K": 50, "600 K": 80, "900 K": 90}, "doping_at_that_power_factor_per_cm3": {"300 K": 1e+21, "600 K": 1e+21, "900 K": 1e+21}, "seebeck_coefficient_at_that_power_factor_microvolt_per_K": {"300 K": 172, "600 K": 254, "900 K": 299}, "gap_of_these_bands_eV": 6.1}, "structure": {"cell": {"a": 7.291}, "sites": [["Ba", "4a", 0, 0, 0], ["Cl", "8c", 0.25, 0.25, 0.25]], "relaxed_in": "r²SCAN+rVV10", "starting_structure": "a measured one from the Crystallography Open Database"}, "ground_state": {"method": "r²SCAN+rVV10", "program": "dft", "energy_above_hull_meV_per_atom": 15, "magnetic_order": "none"}, "notes_on_the_results": {"notes": ["The bands have a gap of 6.10 eV, against a gap of 6.09 eV without spin–orbit coupling. Without spin–orbit coupling the ground state has a narrower gap, of 5.98 eV, but these bands' own was kept.", "Within 0.3 eV of their top, the valence bands have maxima at X (3 valleys), at Γ (one valley, shared by 2 bands, 0.08 eV lower), at W (6 valleys, 0.22 eV lower) and at Γ (one valley, 0.26 eV lower). Valleys with a barrier of under 15 meV between them count as one.", "The highest power factor is sought among the dopings of 10¹⁷ to 10²¹ per cm³ that give the coefficient the carriers' own sign, and leave the Fermi level within 0.5 eV of the gap. At 300, 600 and 900 K it is still rising at one of those limits.", "The remaining notes are on the crystal's structure and ground state.", "The crystal lies 15 meV per atom above another structure of this formula, a measured one (COD 1528836) in space group Pnma."]}, "run_times": {"this_property": ["r²SCAN single point, 2 runs (3 atoms): 5 s (5×5×5 k-mesh) and 5 s (7×7×7 k-mesh) on 4 vCPUs (AMD EPYC).", "r²SCAN single point with band energies, 2 runs (3 atoms, 5×5×5 k-mesh): 4 s (bands at 3 k-points) and 6 s (bands at 31 k-points) on 4 vCPUs (AMD EPYC).", "r²SCAN+SOC single point with band energies, 3 runs (3 atoms, 5×5×5 k-mesh): from 9 s (bands at 33 k-points) to 19 s (bands at 96 k-points) on 4 vCPUs (AMD EPYC), summing to 40 s.", "BoltzTraP2, band interpolation and Boltzmann transport (3 atoms, 8 bands, 117 irreducible k-points): 6 s on 4 vCPUs (AMD EPYC).", "BoltzTraP2, band interpolation and search for valleys (3 atoms, 8 bands, 117 irreducible k-points): 3 s on 4 vCPUs (AMD EPYC).", "Together these used 4.6 vCPU-minutes."]}}